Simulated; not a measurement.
{"material": "Fm-3m NdTe(100) on R-3m Ti₈C₅(01-12)", "family": "joints between two conductors", "design": {"substrate": "Ti8C5", "film": "NdTe", "fit": 1}, "method": "One abrupt interface between two stoichiometric slabs in vacuum, at 0 K, with the film strained to the substrate. Indices are on the axes of each space group's standard setting. Each crystal was relaxed beforehand in r²SCAN+rVV10 in VASP. The learned potential PET-MAD ranked its faces and endings, and with D3 chose the arrangement, and but for magnetic metals and some other magnets set the film's thinning and inner displacements and each slab's far face, which DFT holds as they are. r²SCAN+rVV10 in our DFT code (PAW, 480 eV, dipole correction) relaxed up to 6 Å on each side of the interface, and the same atoms of each slab alone, for up to three pairs of endings. The values are those of the pair with the highest work of separation less the cost of its two cuts, which is the potential's less what the bare slabs gain in DFT. That pair's bare substrate is then looked up in a table, made once beforehand, of the slabs that this library's calculations relaxed for the same cut of that face. The lowest in the same cell and on the same k-mesh is taken, unless one on another mesh, or in a smaller cell that tiles this one, is clearly lower. Any with more paired anions is passed over. The table's slab is run as it stands, in this cell and on this k-mesh, and here it's 0.26 J/m² lower than the search's own. So the work of separation, the substrate's bare levels and the contact potential are that slab's. The bare film is the search's own, and may not be its lowest.", "check_against_measurements": {"summary": "The works were compared with published values for 30 pairs. The 6 pairs of solid elements, whose values rest on estimated surface energies, were 0.27 J/m² off (root mean square), but the 24 of a metal on a carbide, nitride or boride, mostly measured as liquid drops and then raised by 28% (the median by which the solid metals' calculated surface energies exceed their liquids' measured surface tensions), were 1.3 J/m² too high on average, and their differences hardly beat predicting none (1.15 against 1.26 J/m²). The work functions of 41 faces, nearly all of elements, were 0.31 eV off, and 0.11 eV too low on average. Works between other compounds, and the distance, are unchecked. About a fifth of the library was added after this comparison: most of its magnets, ordered alloys and semimetals, every crystal of over 24 atoms, and those with Pr, Nd or a noble gas.", "properties": {"work of separation": {"bar": "missed, with an error in a change of 1.18 J/m², against a bar of 0.45 and 1.44 for predicting no change", "least_change_taken_as_resolved": "1.45 J/m²"}, "contact potential": {"bar": "missed, with an error in a change of 0.41 eV, against a bar of 0.30 and 0.82 for predicting no change", "least_change_taken_as_resolved": "0.45 eV"}}}, "warnings": ["The 4f electrons of Nd are held in the core, as for a trivalent atom, by pslibrary's PAW files with an added f projector that was set by agreement with VASP.", "Nothing tests how far the two crystals would react in time, or whether this interface could be grown. Other faces, endings or oxygen contents can give very different values."], "caution": "Some of these results are doubtful; see the notes after them.", "substrate": {"formula": "Ti8C5", "space_group": "R-3m", "lattice_lengths_A": [6.117, 6.117, 14.826], "face": "(01-12)", "cells_in_the_ending": 1, "outer_planes_before_relaxing": "Ti₄C₃, Ti₄C₂ at 2.2 Å", "on_the_relaxed_bare_face": "each element's outermost atom lies at a depth of 0.0 Å for C and 0.1 Å for Ti", "bare_work_function_eV": 3.71}, "film": {"formula": "NdTe", "space_group": "Fm-3m", "lattice_lengths_A": [6.339, 6.339, 6.339], "face": "(100)", "cells_in_the_ending": 1, "outer_planes_before_relaxing": "NdTe, NdTe at 3.2 Å", "on_the_relaxed_bare_face": "each element's outermost atom lies at a depth of 0.0 Å for Te and 0.8 Å for Nd", "note": "The lattice lengths are the unstrained crystal's, and the bare levels the strained film's.", "bare_work_function_eV": 3.52}, "fit": "2 cells of NdTe(100) on 1 of Ti₈C₅(01-12), with [010] along [01-1-1], in 37.2 Å² and 55 atoms; the film is strained by −3.5% and −4.2% in the plane and +0.5% along its normal", "values": {"work_of_separation_J_per_m2": 1.39, "shortest_distance_across_A": 2.6, "contact_potential_eV": -0.19}, "standard_errors": {}, "definitions": {"work_of_separation_J_per_m2": "The energy to part the interface into two relaxed slabs, with the film still strained.", "shortest_distance_across_A": "The shortest distance between an atom of the substrate and one of the film.", "contact_potential_eV": "The film's work function less the substrate's, on the bare faces that join."}, "search": ["the learned potential PET-MAD, with D3's dispersion, relaxed 32 placings of 2 pairs of endings, and has a work of separation of 1.71 J/m² for this one, against its own bare slabs", "Ti₈C₅ ends, before relaxing and in one cell of its face, in Ti₄C₃, Ti₄C₂ at 2.2 Å", "NdTe ends, before relaxing and in one cell of its face, in NdTe, NdTe at 3.2 Å", "the potential has no spin, and was given La in place of Nd"], "other_endings": ["with Ti₈C₅ ending in Ti₄C₂, Ti₄C₃ at 2.2 Å, the search's own cells rank 0.17 J/m² behind in the same DFT, and that pair was taken no further"], "bonding": "shortest distance across 2.60 Å (Nd–C, the film's atom first); contacts within 1.17 times their covalent radii and 0.7 Å of both atoms' shortest: Nd–C 5.4 per nm² at 2.60 Å, Te–Ti 21.5 per nm² at 3.10–3.42 Å", "structure": {"cell_A": [[6.074, 0.0, 0.0], [0.0, 6.117, 0.0], [0.0, 0.0, 38.4]], "symbols": "Ti Ti C C Ti Ti Ti Ti C C C Ti Ti Ti Ti C C Ti Ti Ti Ti C C C Ti Ti Ti Ti C C Ti Ti Ti Ti C C C Ti Ti Nd Te Nd Te Nd Te Nd Te Nd Te Nd Te Nd Te Nd Te", "substrate_atoms": 39, "positions_from_the_learned_potential_A": [[0.03, 3.06, 7.55], [2.87, 3.06, 7.6], [1.44, 1.53, 7.39], [1.44, 4.58, 7.39], [0.01, 6.12, 7.6], [2.86, 6.11, 7.53], [1.48, 1.49, 9.62], [1.48, 4.63, 9.62], [6.02, 6.12, 9.61], [2.95, 3.06, 9.62], [2.96, 6.12, 9.6], [4.44, 4.63, 9.66], [4.44, 1.48, 9.66], [3.05, 6.12, 11.7], [5.93, 6.12, 11.75], [4.5, 4.59, 11.75], [4.5, 1.53, 11.75], [3.07, 3.06, 11.76], [5.94, 3.06, 11.79], [4.55, 4.54, 13.84], [4.55, 1.58, 13.84], [3.0, 3.06, 13.9], [6.03, 6.12, 13.9], [6.03, 3.06, 13.89], [1.43, 1.58, 13.94], [1.43, 4.54, 13.94], [0.04, 3.06, 16.0], [2.94, 3.06, 16.03], [1.49, 1.53, 16.04], [1.49, 4.58, 16.04], [0.05, 6.12, 16.03], [2.94, 6.12, 15.98], [1.58, 1.47, 18.09], [1.58, 4.66, 18.09], [6.07, 6.12, 18.32], [3.05, 3.06, 18.31], [3.06, 0.0, 18.01], [4.49, 4.66, 18.18], [4.5, 1.46, 18.17], [3.14, 6.11, 30.4], [3.14, 3.05, 31.01], [3.14, 3.04, 27.59], [3.14, 6.1, 27.28], [3.15, 6.11, 24.05], [3.13, 3.05, 24.32], [3.06, 3.05, 21.02], [3.19, 6.11, 20.9], [0.1, 3.05, 30.4], [0.1, 6.11, 31.01], [0.1, 6.1, 27.59], [0.1, 3.04, 27.28], [0.09, 3.05, 23.82], [0.12, 6.11, 24.32], [0.14, 6.11, 21.02], [0.02, 3.05, 20.21]], "relaxed_positions_A": [[0.03, 3.06, 7.55], [2.87, 3.06, 7.6], [1.44, 1.53, 7.39], [1.44, 4.58, 7.39], [0.01, 6.12, 7.6], [2.86, 6.11, 7.53], [1.48, 1.49, 9.62], [1.48, 4.63, 9.62], [6.02, 6.12, 9.61], [2.95, 3.06, 9.62], [2.96, 6.12, 9.6], [4.44, 4.63, 9.66], [4.44, 1.48, 9.66], [3.05, 6.12, 11.7], [5.93, 6.12, 11.75], [4.5, 4.59, 11.75], [4.5, 1.53, 11.75], [3.07, 3.06, 11.76], [5.94, 3.06, 11.79], [4.56, 4.54, 13.85], [4.56, 1.58, 13.85], [3.0, 3.06, 13.91], [6.03, 6.12, 13.91], [6.04, 3.06, 13.9], [1.44, 1.57, 13.95], [1.44, 4.54, 13.95], [0.07, 3.06, 16.0], [2.96, 3.06, 16.06], [1.51, 1.53, 16.05], [1.51, 4.58, 16.05], [0.07, 6.12, 16.06], [2.94, 6.12, 15.98], [1.61, 1.46, 18.12], [1.61, 4.65, 18.12], [6.09, 6.12, 18.32], [3.09, 3.06, 18.32], [3.1, -0.0, 17.99], [4.52, 4.66, 18.21], [4.52, 1.46, 18.21], [3.11, 6.12, 30.29], [3.11, 3.06, 30.9], [3.11, 3.05, 27.48], [3.11, 6.11, 27.17], [3.12, 6.11, 23.9], [3.11, 3.05, 24.22], [3.1, 3.06, 20.92], [3.12, 6.11, 20.82], [0.07, 3.06, 30.29], [0.07, 6.12, 30.9], [0.07, 6.11, 27.48], [0.08, 3.05, 27.17], [0.07, 3.05, 23.63], [0.08, 6.11, 24.22], [0.08, 6.11, 20.92], [0.06, 3.06, 20.31]], "largest_force_eV_per_A": 0.05}, "notes_on_the_results": {"warnings": ["Alone, the slab of Ti₈C₅ has rearranged, moving an atom of C by 3.0 Å. Its bare levels are that slab's, and the work is measured against it.", "The method joins the film to the table's slab again only where under 0.5 J/m² of work is left, so this joined cell is the search's own, and may not be the lowest. A lower one would have a higher work, and could have another line-up and dipole.", "The comparison with measurements had each search's own bare slabs and joined cell, so it doesn't test a work that is found this way."]}, "run_times": ["structure search with the learned potential PET-MAD and D3 (55 atoms): 148 s on 16 vCPUs (AMD EPYC).", "r²SCAN+rVV10 relaxation of a slab in our DFT code, 5 runs (16 to 55 atoms): 30 to 185 s each on 16 vCPUs (AMD EPYC).", "r²SCAN+rVV10 single point of a slab in our DFT code, 5 runs (16 to 55 atoms): 12 to 78 s each on 16 vCPUs (AMD EPYC).", "r²SCAN+rVV10 single point of the table's slab in our DFT code (39 atoms): 45 s on 16 vCPUs (Intel Xeon)."]}